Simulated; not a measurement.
{"formula": "YbIF", "space_group": "P-62m", "property": "electric field gradients and quadrupole couplings", "method": {"name": "r²SCAN+rVV10", "program": "dft", "known_error": "In our tests on 74 crystals, 83 quadrupole couplings of various elements lay typically 10% from the measured ones, and within 25% four times in five, though small ones can be far off."}, "notes": ["The gradients are for atoms at rest. Vzz is the tensor's principal value of largest size. A coupling is the size of eQVzz/h, for the isotope's tabulated quadrupole moment Q (Stone, IAEA, INDC(NDS)-0833, 2021).", "Spin–orbit coupling is left out, which can move the gradients at and beside Yb and I. In our tests it moved some heavy elements' by next to nothing, and Bi's in Bi₂Se₃ by over half.", "The remaining notes are on the crystal's structure and ground state.", "r²SCAN binds trivalent Yb too weakly, by about 0.6 eV for each Yb atom beyond its usual error, and divalent YbCl₂ by 0.4, in our tests against measurement.", "r²SCAN puts ytterbium's filled 4f states too high, so the real gap may be much wider than r²SCAN's.", "With spin–orbit coupling a gap in r²SCAN+rVV10 is usually too narrow, so it needn't be nearer the real one than the gap without."], "caution": "The crystal's structure or ground state is in some doubt; see the notes after the results.", "structure": {"cell": {"a": 9.027, "c": 4.156}, "sites": [["Yb", "3f", 0.2763, 0, 0], ["I", "3f", 0.6105, 0, 0], ["F", "3g", 0.2068, 0, 0.5]], "relaxed_in": "r²SCAN+rVV10", "starting_structure": "a calculated one from the Open Quantum Materials Database"}, "values": {"sites": {"Yb": {"Vzz_1e21_V_per_m2": null}, "I": {"Vzz_1e21_V_per_m2": -24.1, "asymmetry": 0.44, "Vzz_axis": "along c", "isotope": "127I", "quadrupole_coupling_size_MHz": 400, "highest_NQR_line_MHz": 116}, "F": {"Vzz_1e21_V_per_m2": 2.44, "asymmetry": 0.6}}}, "ground_state": {"method": "r²SCAN+rVV10", "program": "dft", "energy_above_hull_meV_per_atom": 319, "magnetic_order": "none"}, "notes_on_the_results": {"notes": ["In 10²¹ V/m², Vzz comes out as −38.6 (asymmetry 0.22) at Yb. That isn't given as a value, since the f shell may be partly filled, and this calculation can't be relied on for which of its orbitals are filled.", "By Löwdin's projections, I's p orbital along the axis of Vzz holds 1.84 electrons, and the two across it 1.72 each on average. These counts move charge from anions to cations, so they compare only between sites with like neighbours, and to about 0.03 electron. In our tests an imbalance of under 0.2 electron followed the gradient poorly.", "The remaining notes are on the crystal's structure and ground state.", "The crystal's relaxation began in space group Amm2 with 9 atoms in the primitive cell, and ended within 0.03 Å of the higher symmetry of space group P-62m.", "The crystal lies 319 meV per atom above another structure of this formula, one built by analogy with a form of SrIF, in space group P4/nmm.", "Spin–orbit coupling takes the ground state's density of states at the Fermi level from 0.00 to 1.86 per eV per atom."]}, "run_times": {"this_property": ["r²SCAN+rVV10 single point with electric field gradients (9 atoms, 128 k-points): 96 s on 4 vCPUs (Intel Xeon).", "r²SCAN+rVV10 single point (9 atoms, 128 k-points): 2.4 min on 4 vCPUs (Intel Xeon).", "Together these used 16 vCPU-minutes."]}}